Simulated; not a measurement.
{"formula": "MnRhTiO6", "space_group": "P-31c", "property": "orbital make-up of the electronic states", "method": {"name": "r²SCAN+U (U = 1.7 eV on Mn and 1.4 eV on Ti), with Löwdin's projections of the states", "program": "our DFT code", "known_error": "In our tests on eleven compounds of Cr to Ni, VASP's U, which acts on other orbitals than our DFT code's, gave the d states 1 to 9 points more of the valence edge, in one made the lowest empty state another band's, and moved the d states' centre up by up to 0.4 eV and the anion's p down by up to 0.6 in the five where those were compared, while another choice of orbitals often changes a share by 10 to 60% of itself."}, "notes": ["Our DFT code projects the states on free atoms' orbitals, made orthogonal by Löwdin's method, and our own script averages over energy, so counts and shares are approximate.", "A shell's centre is the mean energy of the middle 80% of its filled states, over all its element's atoms, and its marks are the means around their 10% and 90% points. Its count includes its share of the bonds, so a formally empty shell has one too.", "What a shell has below the lowest energy that is counted, as in the 2s bands of N, O and F, is left out, so its count can be short.", "Energies are from the Fermi level, and states are counted down to −12 eV. A shell may have gaps between its marks, so its centre is a mean and needn't be a level. Weight in a distant band can pull a mark far out, and the centre too.", "The U lowers the filled states of the shell that it acts on and raises the empty ones, so these figures depend on its size.", "Densities of states are of both spins, and are converged to about 5%, except beside narrow peaks and in dips. Those at the Fermi level are averaged over about 0.1 eV, so beside a steep edge they take in its tail.", "The rest of the states lies in shells that aren't named, such as most elements' outer s, or in no orbital, as between the atoms. Most metals' empty p shells aren't projected on, so their neighbours' counts and shares take in part of that weight.", "The remaining notes are on the crystal's structure and ground state.", "r²SCAN+U can choose the wrong magnetic order, or give one to a crystal that really has none."], "caution": "The crystal's structure or ground state is in some doubt; see the notes after the results.", "structure": {"cell": {"a": 4.877, "c": 8.576}, "sites": [["Mn", "2b", 0, 0, 0], ["Rh", "2c", "1/3", "2/3", 0.25], ["Ti", "2d", "2/3", "1/3", 0.25], ["O", "12i", 0.0061, 0.3316, 0.6232]], "relaxed_in": "r²SCAN+U (U = 1.7 eV on Mn and 1.4 eV on Ti)", "starting_structure": "a calculated one from the Alexandria database"}, "values": {"filled_shells": {"Mn 3d": {"electrons_per_atom": 4.8, "centre_eV": -4.71, "lower_mark_eV": -6.6, "upper_mark_eV": -1.9}, "Rh 4d": {"electrons_per_atom": 7.0, "centre_eV": -3.64, "lower_mark_eV": -6.6, "upper_mark_eV": -0.5}, "Ti 3d": {"electrons_per_atom": 1.9, "centre_eV": -4.18, "lower_mark_eV": -6.4, "upper_mark_eV": -1.5}, "O 2p": {"electrons_per_atom": 4.8, "centre_eV": -3.76, "lower_mark_eV": -6.4, "upper_mark_eV": -1.1}}, "states_at_the_fermi_level_per_eV_per_atom": 0.16, "mean_states_per_eV_per_atom_in_ranges_from_the_fermi_level": {"−1.5 to 0 eV": 0.48, "−0.3 to 0 eV": 0.27, "0 to 0.3 eV": 0.25, "0 to 1.5 eV": 0.17}, "shares_at_the_fermi_level_percent": {"O 2p": 52, "Rh 4d": 42, "Mn 3d": 2, "Ti 3d": 2, "the rest": 2}, "states_at_the_fermi_level_per_eV_per_atom_of_its_element": {"Mn 3d": 0.033, "Rh 4d": 0.58, "Ti 3d": 0.031, "O 2p": 0.12}}, "ground_state": {"method": "r²SCAN+U", "program": "our DFT code", "energy_above_hull_meV_per_atom": 128, "magnetic_order": "ferrimagnetic"}, "notes_on_the_results": {"notes": ["Within 1.5 eV of the Fermi level the density of states, per eV and atom and averaged over about 0.1 eV, is highest (0.73) at −0.50 eV. It stays above half of that from −1.48 to −0.23 eV. Unaveraged, it is under 0.002, as in a gap or a very light band, from about +0.43 to +0.73 eV.", "The remaining notes are on the crystal's structure and ground state.", "The electrons with a U may settle in several states, and this is the lowest that a search found in this cell.", "The crystal comes out as a metal with its U, which suits insulators: a U favours moments, and an order of charges or orbitals that would open a gap can be missed.", "The ground state leaves out spin–orbit coupling, which is strong on Rh, and can change or remove the moments, and with them the order and any gap."]}, "run_times": {"this_property": ["Our DFT code, r²SCAN+U single point with density of states (18 atoms, 324 k-points, 2,048-point k-mesh for the density of states, spin-polarised): 94 s on 16 vCPUs (Intel Xeon)."]}}